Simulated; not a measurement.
{"formula": "La5Ru2Ag", "space_group": "I4/mcm", "property": "relaxed structure and formation energy", "method": {"name": "r²SCAN", "program": "dft", "known_error": "On alloys and other crystals with few anions or none in our tests, it missed measured formation enthalpies by 0.05 eV per atom and volumes by 1.5% on average. Its competing phases and elements may have used any of our builds. Put on one zero, their energies agreed within 0.13 meV per atom in nine of ten, but about one magnetic run in fifty ended in another state."}, "notes": ["A learned potential took the relaxation's first steps, and DFT finished it. No distortion of lower symmetry was looked for, except any that an order of spins or orbitals brings, so the crystal may be unstable against one.", "The hull is built from a list of measured and predicted phases of these elements, in the same method. Most of those were relaxed by a learned potential and then loosely by DFT, which in a few left the potential's cell as it was.", "In our tests the cohesive energies of 22 transition metals missed by 0.4 eV per atom on average, and a compound carries its elements' errors in proportion.", "The states at the Fermi level are averaged over about 0.1 eV.", "A label such as La1 counts that element's sites, in the structure's order.", "The formation energy is relative to double hcp La, hcp Ru and fcc Ag.", "Our list of phases has no other structure of this formula, so none was compared."], "structure": {"cell": {"a": 7.957, "c": 14.247}, "sites": [["La", "4c", 0, 0, 0], ["La", "16l", 0.1625, 0.6625, 0.1299], ["Ru", "8h", 0.3566, 0.8566, 0], ["Ag", "4a", 0, 0, 0.25]], "relaxed_in": "r²SCAN", "before_relaxation": {"source": "a calculated one from the Alexandria database", "space_group": "I4/mcm", "cell": {"a": 7.974, "c": 14.256}, "sites": [["La", "4c", 0, 0, 0], ["La", "16l", 0.1626, 0.6626, 0.1308], ["Ru", "8h", 0.3584, 0.8584, 0], ["Ag", "4a", 0, 0, 0.25]]}}, "values": {"formation_energy_eV_per_atom": -0.296, "energy_above_hull_meV_per_atom": 19, "cohesive_energy_eV_per_atom": 4.69, "band_gap_eV": 0.0, "states_at_fermi_level_per_eV_per_atom": 0.77, "unenhanced_sommerfeld_coefficient_mJ_per_K2_per_mol_of_atoms": 1.81, "density_g_per_cm3": 7.4, "volume_Å3_per_atom": 28.19, "magnetic_order": "none", "dimensions_of_bonding": 3, "is_polar": false, "nearest_neighbours_Å": {"La–Ru": 2.86, "La–Ag": 3.44}, "neighbours": {"La1": "4 Ru at 3.06 Å, 8 La at 3.51 Å and 2 Ag at 3.56 Å", "La2": "3 Ru (1 at 2.86 and 2 at 3.06 Å), 2 Ag at 3.44 Å and 5 La at 3.51 to 3.95 Å", "Ru": "8 La (2 at 2.86 and 6 at 3.06 Å) and 1 Ru at 3.23 Å", "Ag": "10 La (8 at 3.44 and 2 at 3.56 Å)"}, "lowest_mixture_of_other_formulas": [{"formula": "La3RuAg", "space_group": "Pnma", "share_of_atoms": 0.625, "formation_energy_eV_per_atom": -0.314, "structure_is_from": "Alexandria"}, {"formula": "La2Ru", "space_group": "Pnma", "share_of_atoms": 0.375, "formation_energy_eV_per_atom": -0.319, "structure_is_from": "OQMD"}], "energy_above_that_mixture_meV_per_atom": 19}, "notes_on_the_results": {"notes": ["The relaxed crystal is itself among the listed phases, one from Alexandria.", "No lower state came from starting with parallel or opposed spins. The first, coarse run had moments, which died in the relaxation."]}, "run_times": {"relaxation_and_ground_state": ["The learned potential PET-MAD, first guess at the structure, which DFT may not use (16 atoms): 11 s on 4 vCPUs (AMD EPYC).", "r²SCAN single point, 11 runs (16 atoms): from 14 s (75 k-points, light settings) to 57 s (75 k-points, spin-polarised, light settings) on 4 vCPUs (AMD EPYC), summing to 6.8 min.", "r²SCAN single point, 6 runs (16 atoms, 75 k-points, spin-polarised, light settings): 13 to 37 s each on 16 vCPUs (AMD EPYC), summing to 2.2 min.", "r²SCAN relaxation, 2 runs (16 atoms, 5×5×5 k-mesh, spin-polarised, 6 steps): 42 to 46 s each on 16 vCPUs (AMD EPYC).", "r²SCAN single point with band energies (16 atoms, 5×5×5 k-mesh, bands at 61 k-points): 20 s on 16 vCPUs (AMD EPYC).", "Together these used 93 vCPU-minutes."]}}